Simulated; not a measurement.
{"formula": "Ba2CuO2F2", "space_group": "I4/mmm", "property": "infrared spectrum", "method": {"name": "r²SCAN, from the harmonic vibrations at Γ and the Born charges, with those charges from Berry phases, and with the electronic permittivity in HSE06", "program": "dft", "known_error": "In our tests of r²SCAN on 200 measured infrared and Raman lines of 41 crystals, half of the frequencies were within 1.6% and nine in ten within 7%, soft ones worst, but no intensity was compared with a measurement; none of those tests was on a magnet."}, "notes": ["In our tests HSE06's electronic permittivity was 5% below the measured one in MnO, and 7 to 25% below PBEsol+U's in four oxides.", "By symmetry, the optical modes are 2A1g + 2Eg, seen in Raman spectra alone; 3A2u + 4Eu, seen in infrared spectra alone; and B2u, seen in neither.", "Only a few kinds of bond are examined in naming a mode's motion, so it may also stretch others.", "The magnetic order has less symmetry than the atoms, and the modes are averaged over its domains, so any splitting that it causes is left out.", "The lines are at their harmonic, transverse frequencies. Stability away from Γ wasn't calculated. Intensities are areas, averaged over directions and for a mole of the formula as it's written. A relative one has the largest as 100, and is null where symmetry forbids the line. Brackets give the direction of the field that is absorbed. Only the main shares of the kinetic energy are given.", "The remaining notes are on the crystal's structure and ground state.", "r²SCAN can choose the wrong magnetic order, or give one to a crystal that really has none."], "caution": "Some of these results are doubtful; see the notes after them.", "values": {"infrared_active_lines": 7, "strongest_line_cm-1": 529, "its_intensity_km_per_mol": 948, "total_intensity_km_per_mol": 3011, "highest_polar_longitudinal_frequency_cm-1": 600, "lines": [{"frequency_cm-1": 84, "symmetry": "Eg", "relative_intensity": null, "raman_active": true, "kinetic_energy": "Ba 97%"}, {"frequency_cm-1": 128, "symmetry": "Eu (⊥ c)", "relative_intensity": 33, "raman_active": false, "kinetic_energy": "F 89%"}, {"frequency_cm-1": 148, "symmetry": "Eu (⊥ c)", "relative_intensity": 25, "raman_active": false, "kinetic_energy": "Cu 54%, Ba 29%, O 16%"}, {"frequency_cm-1": 152, "symmetry": "A2u (∥ c)", "relative_intensity": 4, "raman_active": false, "kinetic_energy": "Cu 74%, Ba 23%"}, {"frequency_cm-1": 154, "symmetry": "Eg", "relative_intensity": null, "raman_active": true, "kinetic_energy": "F 97%"}, {"frequency_cm-1": 171, "symmetry": "A1g", "relative_intensity": null, "raman_active": true, "kinetic_energy": "Ba 91%"}, {"frequency_cm-1": 189, "symmetry": "A2u (∥ c)", "relative_intensity": 55, "raman_active": false, "kinetic_energy": "F 82%"}, {"frequency_cm-1": 232, "symmetry": "B2u", "relative_intensity": null, "raman_active": false, "kinetic_energy": "O 100%"}, {"frequency_cm-1": 237, "symmetry": "A1g", "relative_intensity": null, "raman_active": true, "kinetic_energy": "F 91%"}, {"frequency_cm-1": 336, "symmetry": "Eu (⊥ c)", "relative_intensity": 86, "raman_active": false, "kinetic_energy": "O 86%"}, {"frequency_cm-1": 380, "symmetry": "A2u (∥ c)", "relative_intensity": 15, "raman_active": false, "kinetic_energy": "O 86%"}, {"frequency_cm-1": 529, "symmetry": "Eu (⊥ c)", "relative_intensity": 100, "raman_active": false, "kinetic_energy": "O 88%", "motion": "stretches Cu–O"}]}, "structure": {"cell": {"a": 3.916, "c": 14.592}, "sites": [["Ba", "4e", 0, 0, 0.3716], ["Cu", "2a", 0, 0, 0], ["O", "4c", 0, 0.5, 0], ["F", "4e", 0, 0, 0.1842]], "relaxed_in": "r²SCAN", "starting_structure": "a calculated one from the Open Quantum Materials Database"}, "ground_state": {"method": "r²SCAN", "program": "dft", "energy_above_hull_meV_per_atom": 7, "magnetic_order": "antiferromagnetic"}, "notes_on_the_results": {"notes": ["The second strongest line, at 336 cm⁻¹, is 86% as strong as the strongest, so a small error could make them change places.", "The Born charges, as means over directions and each element's atoms, are 2.64 for Ba, 1.92 for Cu, −2.16 for O and −1.44 for F. A line's dipole needn't follow from the mean Born charges, since their principal values run from 0.67 to 2.54 for Cu and from −3.03 to −1.48 for O.", "The remaining notes are on the crystal's structure and ground state.", "Without a U, the gap in r²SCAN of a compound with moments on an open d shell can be several times too narrow."]}, "run_times": {"this_property": ["r²SCAN finite-difference Γ-point phonons with their ground state (14 atoms, 120 k-points, spin-polarised): 98 s on 16 vCPUs (AMD EPYC).", "r²SCAN single point with Berry-phase polarisation, 11 runs (14 atoms, 7×7×7 k-mesh, spin-polarised): 15 to 62 s each on 16 vCPUs, summing to 5.8 min.", "HSE06 single point (14 atoms, 36 k-points, spin-polarised): 20 s on 16 vCPUs (AMD EPYC).", "HSE06 DFPT permittivity and Born charges with their ground state (14 atoms, 36 k-points, further k-points of its own for the field's response, spin-polarised): 2.9 min on 32 vCPUs (AMD EPYC).", "Together these used 3.6 vCPU-hours."]}}